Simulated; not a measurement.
{"formula": "ZrIr3", "space_group": "Pm-3m", "property": "surface energy and work function", "of": {"face": "(1 1 0)", "termination": "half a plane of Ir, with ZrIr at 1.40 Å beneath it as cut"}, "method": {"name": "r²SCAN on a slab", "program": "dft", "known_error": "In our r²SCAN tests, work functions were 0.2 eV too low on average and up to 0.7 (37 faces of 16 crystals), and five elements' mean surface energies within 21% of measurement; compounds' are untested."}, "notes": ["The surface stress is rough: in our test on one face of a metal, it went from 0.8 to 1.9 N/m with the mesh and the thickness.", "The cut leaves half of one plane on each side, and a face that ends in a whole plane can have very different values.", "The cut breaks 27.1 Ir–Ir (2.80 Å) and 27.1 Zr–Ir (2.80 Å) bonds per nm², for the two new faces together.", "The slab is bare and stoichiometric. A learned potential (PET-OMat) chose its cut and starting positions, from which r²SCAN relaxed it. A reconstruction may have been missed, and no other thickness was tried.", "The values leave out spin–orbit coupling."], "structure": {"cell": {"a": 3.955}, "sites": [["Zr", "1a", 0, 0, 0], ["Ir", "3c", 0, 0.5, 0.5]], "relaxed_in": "r²SCAN", "starting_structure": "a measured one from the Crystallography Open Database", "slab": {"atoms": 48, "thickness_A": 16.8, "surface_cell": {"a": 5.59, "b": 7.91, "gamma": 90.0}}}, "values": {"surface_energy_J_per_m2": 2.87, "work_function_eV": 4.39, "tensile_surface_stress_averaged_over_directions_N_per_m": 2.0, "outer_atoms_move_out_from_slab_middle_A": {"Ir": -0.18}}, "ground_state": {"method": "r²SCAN", "program": "dft", "energy_above_hull_meV_per_atom": 0, "magnetic_order": "none"}, "notes_on_the_results": {"notes": ["Another cut of this face gives 2.89 J/m², as the mean of its two sides."]}, "run_times": {"this_property": ["The learned potential PET-OMat, first guess at the structure, which DFT may not use (4 atoms): 9 s on 4 vCPUs (AMD EPYC).", "The learned potential PET-OMat, screening and relaxations of candidate slabs, 3 runs (at most 112 atoms): from 24 s (1 face) to 61 s (8 faces) on 16 vCPUs (AMD EPYC), summing to 1.9 min.", "r²SCAN relaxation in a fixed cell, 5 runs (cell with vacuum): from 16 s (28 atoms, 49 k-points, 5 steps) to 72 s (48 atoms, 35 k-points, 5 steps) on 16 vCPUs (AMD EPYC), summing to 3.2 min.", "r²SCAN single point, 4 runs (cell with vacuum): from 20 s (28 atoms, 100 k-points) to 72 s (48 atoms, 70 k-points) on 16 vCPUs (AMD EPYC), summing to 2.9 min.", "r²SCAN single point, 6 runs: from 10 s (4 atoms, 3,332 k-points) to 60 s (8 atoms, 1,680 k-points) on 4 vCPUs (AMD EPYC), summing to 3.0 min.", "Together these used 2.3 vCPU-hours.", "These runs were for 5 cuts of its faces together."]}}